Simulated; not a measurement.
{"formula": "NpV2O6", "space_group": "C2/m", "property": "band gap", "method": {"name": "HSE06, without phonons or spin–orbit coupling", "program": "dft", "known_error": "We have no test on such magnets, and in our tests on four magnetic dioxides of actinides HSE06 missed the measured gap by 0.3 eV on average."}, "notes": ["The least direct gap is taken within one spin.", "HSE06's band edges were sought on its k-mesh, at points where the ground state's bands lie at or near their edges, and where its own levels pointed to a narrower gap. So a place that symmetry doesn't fix is usually taken from those bands, and is only rough.", "HSE06 can hold up moments and open a false gap in a compound that is really a metal, as many with one d electron or a mixed valence are.", "Spin–orbit coupling, which is left out, splits a partly filled f shell, and may change this gap markedly.", "Coordinates of k are in the reciprocal axes of the conventional cell.", "The remaining notes are on the crystal's structure and ground state.", "A partly filled 5f shell has several states in r²SCAN, and a calculation can end in one that is up to 0.1 eV per atom above the lowest, with another gap and another ranking of the magnetic orders. An order of the 5f electrons can distort a crystal far more here than it really does: in our tests it strained a cubic one by 3.5%.", "The ground state's moments on neptunium are the spins alone, without the orbital moments that spin–orbit coupling brings. The real moments on neptunium, and their order, may be quite different, or they may vanish.", "r²SCAN puts the filled 5f levels of neptunium too high and the empty ones too low, so the real gap may be much wider than r²SCAN's, as it was by 1.5 to 2 eV in our tests of three dioxides.", "r²SCAN+U can choose the wrong magnetic order, or give one to a crystal that really has none."], "caution": "The crystal's structure or ground state is in some doubt; see the notes after the results.", "values": {"band_gap_eV": 2.36, "gap_type": "indirect", "valence_top_at": "zone-boundary point k = (0, 1, 0.5)", "conduction_bottom_at": "near k = (0.52, 0, 0.02)", "least_direct_gap_eV": 2.51, "least_direct_gap_at": "near k = (0.42, 0, 0.12)", "band_gap_with_spin_orbit_eV": null, "sizes_of_the_largest_moments_within_atomic_spheres_μB": {"Np": 2.64, "V": 0.81}}, "structure": {"cell": {"a": 4.917, "b": 8.902, "c": 4.82, "beta": 91.06}, "sites": [["Np", "2a", 0, 0, 0], ["V", "4h", 0, 0.3378, 0.5], ["O", "4i", 0.3588, 0, 0.7209], ["O", "8j", 0.1875, 0.1783, 0.2807]], "relaxed_in": "r²SCAN+U (U = 1 eV on V)", "starting_structure": "a guess, made by putting other elements into another crystal's structure, and relaxing or resizing it with learned potentials"}, "ground_state": {"method": "r²SCAN+U", "program": "dft", "energy_above_hull_meV_per_atom": 13, "band_gap_eV": 0.7, "band_gap_with_spin_orbit_eV": 0.68, "magnetic_order": "ferromagnetic"}, "notes_on_the_results": {"notes": ["Both edges belong to the majority spin.", "HSE06 with spin–orbit coupling isn't set up here for magnets. The change that the coupling makes in r²SCAN+U would leave a gap of 2.34 eV, but what it does to this partly filled shell there needn't hold in HSE06.", "The remaining notes are on the crystal's structure and ground state.", "The crystal's relaxation began in space group P-31m with 9 atoms in the primitive cell, and didn't keep that symmetry.", "The gap depends on the magnetic order: on the k-points of the final runs in r²SCAN+U, an order with opposed spins at +8.9 meV per Np or V atom has a gap about 0.3 eV wider than the given order's."]}, "run_times": {"this_property": ["HSE06 single point with band energies, 2 runs (9 atoms, 80 k-points, bands at 8 k-points, spin-polarised): 84 s to 3.0 min each on 16 vCPUs (Intel Xeon).", "PBEsol+U single point, 3 runs (9 atoms, 3×3×3 k-mesh, spin-polarised): 6 to 34 s each on 4 vCPUs (Intel Xeon), summing to 54 s.", "PBEsol+U search for the lowest filling of the orbitals (9 atoms, 3×3×3 k-mesh, spin-polarised, light settings): 73 s on 4 vCPUs (Intel Xeon).", "Together these used 79 vCPU-minutes."]}}